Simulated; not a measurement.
{"formula": "Na2Cu3(SeO3)4·4H2O", "space_group": "P2_1/c", "property": "magnetic ground state among collinear orders", "method": {"name": "r²SCAN+U (U = 3 eV on Cu)", "program": "dft", "known_error": "It can choose the wrong order, or give one to a crystal that really has none, and on three antiferromagnets of divalent Cu in our tests, r²SCAN with a U made the strongest coupling 1.3 to 1.9 times the measured one. Its competing phases and elements may have used any of our builds. Put on one zero, their energies agreed within 0.13 meV per atom in nine of ten, but about one magnetic run in fifty ended in another state."}, "notes": ["The moments are spins alone, and a site's is that within a sphere whose radius is about 0.4 of its atom's shortest bond.", "A label such as Cu1 counts that element's sites, in the structure's order.", "In our tests on ten oxides and oxychlorides of divalent Cu, the gap in r²SCAN with a U missed measured ones by 0.4 eV on average, and was from 1.0 too narrow to 0.4 too wide."], "caution": "Some of these results are doubtful; see the notes after them.", "values": {"magnetic_order": "antiferromagnetic", "kind_of_order_is_decided_in_this_method": true, "net_moment_μB_per_formula_unit": 0.0, "site_moments_μB": {"Cu1": [0.75, -0.75], "Cu2": [0.72, -0.72], "O1": [0.06, -0.06], "O2": [0.05, -0.05], "O3": [0.05, -0.05], "O7": [0.06, -0.06], "O8": [0.04, -0.04]}, "list_of_orders": [{"order": "the ground state's order (spins opposed in none of the Cu1–Cu2 pairs at 5.00 Å, all of the Cu1–Cu1 pairs at 5.22 Å and none of the Cu1–Cu2 pairs at 5.40 Å)", "energy_meV_per_magnetic_atom": -7.0}, {"order": "spins opposed in none of the Cu1–Cu2 pairs at 5.00 Å, all of the Cu1–Cu1 pairs at 5.22 Å and half of the Cu1–Cu2 pairs at 5.40 Å", "energy_meV_per_magnetic_atom": -7.0}, {"order": "spins opposed in none of the Cu1–Cu2 pairs at 5.00 Å, all of the Cu1–Cu1 pairs at 5.22 Å and all of the Cu1–Cu2 pairs at 5.40 Å", "energy_meV_per_magnetic_atom": -7.0}, {"order": "spins opposed in all of the Cu1–Cu2 pairs at 5.00 Å, all of the Cu1–Cu1 pairs at 5.22 Å and none of the Cu1–Cu2 pairs at 5.40 Å", "energy_meV_per_magnetic_atom": -5.1}, {"order": "parallel spins", "energy_meV_per_magnetic_atom": 0}]}, "structure": {"cell": {"a": 5.221, "b": 8.935, "c": 15.778, "beta": 92.32}, "sites": [["Na", "4e", 0.2587, 0.1409, 0.5405], ["Cu", "2a", 0, 0, 0], ["Cu", "4e", 0.2989, 0.0675, 0.3292], ["H", "4e", 0.2062, 0.073, 0.1374], ["H", "4e", 0.2747, 0.7186, 0.9078], ["H", "4e", 0.3838, 0.7549, 0.8192], ["H", "4e", 0.446, 0.0252, 0.0865], ["Se", "4e", 0.2021, 0.7154, 0.0969], ["Se", "4e", 0.2082, 0.0417, 0.7741], ["O", "4e", 0.0088, 0.0677, 0.4052], ["O", "4e", 0.0734, 0.0587, 0.2275], ["O", "4e", 0.1261, 0.7076, 0.4993], ["O", "4e", 0.2668, 0.0581, 0.8791], ["O", "4e", 0.2775, 0.0756, 0.0794], ["O", "4e", 0.3715, 0.6752, 0.8618], ["O", "4e", 0.4163, 0.599, 0.2472], ["O", "4e", 0.4704, 0.6192, 0.0725]], "relaxed_in": "r²SCAN+U (U = 3 eV on Cu)", "starting_structure": "a measured one from the Crystallography Open Database"}, "ground_state": {"method": "r²SCAN+U", "program": "dft", "energy_above_hull_meV_per_atom": 0}, "notes_on_the_results": {"notes": ["By their coarse meshes of k-points, the list's energies can be several meV off.", "Spins are parallel out to 5.00 Å, and opposed in all of the Cu1–Cu1 pairs at 5.22 Å and in all of the Cu2–Cu2 pairs at 5.22 Å. The spins form (100) layers 1.6 to 2.1 Å apart, three up and three down.", "This is the lowest state found from 19 collinear starts. The list's distances and energies, per Cu, are from rougher runs with fewer k-points, on the structure relaxed from parallel spins. With the two compared states relaxed and with the full k-points, this state lies 7.1 meV per Cu below parallel spins. The list leaves out further states, from −5.0 up.", "The electrons with a U may settle in several states, and this is the lowest that a search found in this cell."]}}